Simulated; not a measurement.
{"formula": "SrGa3", "space_group": "P6_3/mmc", "property": "plasma frequency and Fermi velocity", "method": {"name": "r²SCAN", "program": "The DFT code and BoltzTraP2 26.3.1", "known_error": "In our tests on 28 metals, its plasma frequencies missed the measured ones by 13% in the median and were mostly too high, most of all in the magnets Fe and FeSn, at 1.7 and 2.6 times the measured."}, "notes": ["BoltzTraP2 interpolated the bands from 600 irreducible k-points. The sums over the Fermi surface are at 300 K, without spin–orbit coupling. The plasma frequency is Drude's, unscreened. All electrons are taken to have one mean free path λ, which isn't calculated. Correlations that make electrons heavier are left out."], "values": {"plasma_frequency_eV": 5.08, "rms_fermi_velocity_1e5_m_per_s": 6.79, "resistivity_times_mean_free_path_1e-16_ohm_m2": 13.9, "lowest_plasma_frequency_eV": 3.66, "highest_plasma_frequency_eV": 7.11, "resistivity_times_mean_free_path_along_best_axis_1e-16_ohm_m2": 8.0, "resistivity_times_mean_free_path_along_worst_axis_1e-16_ohm_m2": 22.2}, "structure": {"cell": {"a": 6.967, "c": 4.423}, "sites": [["Sr", "2c", "1/3", "2/3", 0.25], ["Ga", "6h", 0.866, 0.732, 0.25]], "relaxed_in": "r²SCAN", "starting_structure": "a calculated one from the Alexandria database"}, "ground_state": {"method": "r²SCAN", "program": "dft", "energy_above_hull_meV_per_atom": 121, "magnetic_order": "none"}, "notes_on_the_results": {"notes": ["The plasma frequency is 3.66 eV in the ab plane and 7.11 along c, with a root mean square of 5.08. On their own k-mesh, these sums have 0.50 states per eV and atom at the Fermi level.", "The resistivity times λ is 22.2 × 10⁻¹⁶ Ω m² in the ab plane and 8.00 along c, with a harmonic mean of 13.9."]}, "run_times": {"this_property": ["r²SCAN single point with band energies, 2 runs (8 atoms, 324 k-points): 10 s (bands at 48 k-points) and 15 s (bands at 112 k-points) on 4 vCPUs (AMD EPYC).", "r²SCAN single point with band energies, 5 runs (8 atoms, 324 k-points): from 6 s (bands at 231 k-points) to 14 s (bands at 600 k-points) on 16 vCPUs, summing to 51 s.", "BoltzTraP2, band interpolation and Boltzmann transport, 4 runs (8 atoms, 5 bands): from 5 s (48 irreducible k-points) to 8 s (600 irreducible k-points) on 4 vCPUs (AMD EPYC), summing to 25 s.", "Together these used 17 vCPU-minutes."]}}